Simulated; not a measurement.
{"formula": "K3GdTe2O9", "space_group": "P6_3/mmc", "property": "electric field gradients and quadrupole couplings", "method": {"name": "r²SCAN", "program": "dft", "known_error": "In our tests on 74 crystals, none a known magnet or with a U, 83 quadrupole couplings lay typically 10% from the measured ones, but small ones can be far off, and in four salts with nearly degenerate d orbitals Fe's Mössbauer splittings were mostly 1.6 to 3 times too large."}, "notes": ["The gradients are for atoms at rest. Vzz is the tensor's principal value of largest size. A coupling is the size of eQVzz/h, for the isotope's tabulated quadrupole moment Q (Stone, IAEA, INDC(NDS)-0833, 2021). A site's number counts its element's sites in the structure's order.", "Spin–orbit coupling is left out, which can move the gradients at and beside Gd and Te. In our tests it moved some heavy elements' by next to nothing, and Bi's in Bi₂Se₃ by over half.", "The gradient at Gd is less sure than the known error says: in our tests on three metals, Gd's was 0.4 to 1.6 times the measured one.", "The gradients are those of the magnetic state, whose order, uneven filling of the orbitals or slight distortion can give a site a gradient or an asymmetry that the structure's symmetry forbids. Where it makes a site's atoms differ, the largest is given. An NQR line leaves out the hyperfine field of that order, which would split it.", "The remaining notes are on the crystal's structure and ground state.", "The gap in r²SCAN is typically 20 to 30% too narrow, by our tests.", "r²SCAN can choose the wrong magnetic order, or give one to a crystal that really has none."], "caution": "The crystal's structure or ground state is in some doubt; see the notes after the results.", "values": {"sites": {"K1": {"Vzz_1e21_V_per_m2": 0.51, "asymmetry": 0.0, "Vzz_axis": "along c", "isotope": "39K", "quadrupole_coupling_size_MHz": 0.739, "highest_NQR_line_MHz": 0.37}, "K2": {"Vzz_1e21_V_per_m2": 0.42, "asymmetry": 0.0, "Vzz_axis": "along c", "isotope": "39K", "quadrupole_coupling_size_MHz": 0.614, "highest_NQR_line_MHz": 0.307}, "Gd": {"Vzz_1e21_V_per_m2": 1.49, "asymmetry": 0.0, "isotope": "155Gd", "quadrupole_coupling_size_MHz": 45.7, "highest_NQR_line_MHz": 22.9}, "Te": {"Vzz_1e21_V_per_m2": 2.55, "asymmetry": 0.0}, "O1": {"Vzz_1e21_V_per_m2": -11.8, "asymmetry": 0.64, "isotope": "17O", "quadrupole_coupling_size_MHz": 7.28, "highest_NQR_line_MHz": 2.05}, "O2": {"Vzz_1e21_V_per_m2": 12.2, "asymmetry": 0.05, "isotope": "17O", "quadrupole_coupling_size_MHz": 7.56, "highest_NQR_line_MHz": 2.27}}}, "structure": {"cell": {"a": 5.991, "c": 14.661}, "sites": [["K", "2b", 0, 0, 0.25], ["K", "4f", "1/3", "2/3", 0.1076], ["Gd", "2a", 0, 0, 0], ["Te", "4f", "1/3", "2/3", 0.6535], ["O", "6h", 0.5271, 0.0542, 0.25], ["O", "12k", 0.1775, 0.355, 0.5899]], "relaxed_in": "r²SCAN", "starting_structure": "a guess, made by putting other elements into another crystal's structure, and relaxing or resizing it with learned potentials"}, "ground_state": {"method": "r²SCAN", "program": "dft", "energy_above_hull_meV_per_atom": 0, "magnetic_order": "ferromagnetic", "kind_of_order_is_decided_in_this_method": false}, "notes_on_the_results": {"notes": ["The remaining notes are on the crystal's structure and ground state.", "The magnetic order is undecided, since the lowest states are too close to rank with confidence.", "The gap depends on the order: in r²SCAN and on the same k-points, another state, with opposed spins and no net moment, has a gap that is 0.05 eV wider."]}, "run_times": {"this_property": ["r²SCAN single point with electric field gradients (30 atoms, 147 k-points, spin-polarised): 59 s on 16 vCPUs (Intel Xeon)."]}}